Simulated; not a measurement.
{"formula": "Ca4(CN2)N2", "space_group": "Pnma", "property": "doping limits", "method": {"name": "r²SCAN supercells of the charged native defects, at one k-point, corrected for their size, and set against HSE06's band edges", "program": "VASP 6.6.1, with our DFT code for the band edges and the permittivity, and pydefect 0.10.1 for the correction", "known_error": "Where two crystals' limits differed by 0.75 eV or more, the one with the lower value had reached the higher measured carrier density in 26 of 26 p-type pairs, mostly against three oxides, and 36 of 47 n-type ones, and in wide gaps the limits can be too hopeful by 0.7 eV or more."}, "notes": ["A limit is the Fermi level at which the first of these native defects costs nothing, and says nothing of whether a dopant dissolves or is shallow.", "The remaining notes are on the crystal's structure and ground state.", "The gap in r²SCAN is typically 20 to 30% too narrow, by our tests."], "caution": "Some of these results are doubtful; see the notes after them.", "structure": {"cell": {"a": 11.414, "b": 3.555, "c": 13.841}, "sites": [["Ca", "4c", 0.1133, 0.25, 0.1718], ["Ca", "4c", 0.1403, 0.25, 0.7605], ["Ca", "4c", 0.3764, 0.25, 0.8845], ["Ca", "4c", 0.3797, 0.25, 0.46], ["C", "4c", 0.3603, 0.25, 0.0873], ["N", "4c", 0.2332, 0.25, 0.3154], ["N", "4c", 0.2672, 0.25, 0.0423], ["N", "4c", 0.4543, 0.25, 0.1318], ["N", "4c", 0.5003, 0.25, 0.6167]], "relaxed_in": "r²SCAN", "starting_structure": "a calculated one from the Materials Project"}, "values": {"host_band_gap_eV": 2.79, "p_type_limit_above_valence_band_eV": 0.51, "n_type_limit_below_conduction_band_eV": 0.05, "growth_for_these_limits": "the best for each doping", "are_only_lower_bounds": true}, "ground_state": {"method": "r²SCAN", "program": "our DFT code", "energy_above_hull_meV_per_atom": 0, "magnetic_order": "none"}, "notes_on_the_results": {"notes": ["The limits are from vacancies of Ca, C and N; the vacancy of a whole CN₂ ion; interstitial Ca, C and N; the antisites N on Ca, N on C, Ca on N and C on N. Of the sites of Ca and N, only three each were calculated. Net charges are in brackets, with any spin. With its electrons paired, each is taken at its usual charges, or, if it has none, at growing charges of both signs, up to one that is too great for it, and beyond 4 only as far as its ions' full charges lead. Unpaired electrons are tried where one of those states has a level for them. A listed state needn't be the defect's stable one anywhere in the gap, and at a high charge may include carriers that the host traps beside it. No molecular ion was calculated as an interstitial. The supercell has 108 atoms, and its images lie 10.7 Å apart. There, at one mean-value k-point, away from Γ, VASP relaxed 119 defect structures with PBEsol, and then, with r²SCAN, each defect's best at each charge that it held. A relaxation stops, often at its first step in the second functional, once it is predicted to gain under 4 meV more in the first or 8 meV in the second, and that gain is counted. One that runs out of steps may have up to 50 meV left. The size correction (after Kumagai and Oba) uses a static permittivity of 14.1 to 16.0 by axis.", "Aligned by the mean electrostatic potential, HSE06's valence-band top lies 0.48 eV below r²SCAN's, and its conduction-band bottom 0.16 eV above r²SCAN's, whose gap is 2.14 eV with the supercell's settings. The chemical potentials are bounded by the crystal's competing phases, calculated in our DFT code with r²SCAN at 0 K, and by N₂ at 1000 K and 1 bar, with free energies from CODATA and the NIST-JANAF tables. Any lower form of its own formula is ignored.", "p-type limit: 0.51 eV, counted from the valence-band top into the gap. With the Fermi level there, the N vacancy (2+, spin 1/2) costs nothing. This is in the growth that favours p-type doping most, with chemical potentials, counted from the elements at 0 K, of −0.98 eV for Ca, −1.06 eV for C and −1.03 eV for N, in equilibrium with N₂ gas at 1000 K and 1 bar and solid CaCN₂ from the Materials Project.", "In that growth, with the Fermi level at the valence-band top, the formation energies, in the order in which the donors would pin it, are −1.01 eV for the N vacancy (2+, spin 1/2), −0.87 eV for the CN₂ vacancy (2+), −0.90 eV for the N vacancy (3+), −0.25 eV for the CN₂ vacancy (+, spin 1/2), −0.85 eV for interstitial C (4+), 0.29 eV for interstitial C (3+, spin 1/2), 0.15 eV for the N vacancy (+), 0.60 eV for interstitial N (3+), 0.51 eV for interstitial N (2+, spin 1/2), 1.10 eV for Ca on N (4+, spin 1/2), 1.11 eV for N on Ca (3+), 0.77 eV for interstitial Ca (2+), 1.25 eV for Ca on N (3+), 2.60 eV for Ca on N (5+), 0.75 eV for interstitial N (+, spin 1), 2.47 eV for Ca on N (2+, spin 1/2), 2.86 eV for N on Ca (2+, spin 1/2), 1.73 eV for N on C (+), 2.76 eV for N on Ca (+) and 4.29 eV for Ca on N (+, spin 1). Where a defect costs more at a greater charge, by these energies it never takes that charge with the Fermi level in the gap. For a lower form of Ca on N (+, spin 1) there is only a rough estimate from PBEsol, by which it would pin the Fermi level later. Around the N vacancy (2+, spin 1/2), its 6 nearest Ca (at first 2.33 to 2.57 Å away) move about 0.2 Å outwards.", "n-type limit: 0.05 eV, counted from the conduction-band bottom into the gap. With the Fermi level there, interstitial N (3−) and C on N (−) cost nothing. The mean of this limit and that from DD-RSH-CAM's edge is too near zero to tell whether n-type doping is hindered. This is in the growth that favours n-type doping most, with chemical potentials, counted from the elements at 0 K, of −0.57 eV for Ca, −0.83 eV for C and −1.50 eV for N, in equilibrium with solid Ca₁₁(CN₂)₂N₆ from the Materials Project.", "In that growth, with the Fermi level at the conduction-band bottom, the formation energies, in the order in which the acceptors would pin it, are −0.16 eV for interstitial N (3−), −0.05 eV for C on N (−), 0.44 eV for the C vacancy (4−), 0.46 eV for the Ca vacancy (2−), 0.81 eV for the C vacancy (3−, spin 1/2), 0.85 eV for interstitial N (2−, spin 1/2), 3.33 eV for N on Ca (5−), 1.40 eV for the N vacancy (2−, spin 1/2), 3.02 eV for N on Ca (4−, spin 1/2), 2.36 eV for the N vacancy (3−), 2.66 eV for N on Ca (3−), 1.23 eV for interstitial N (−), 1.30 eV for the N vacancy (−), 2.68 eV for N on Ca (2−, spin 1/2), 3.78 eV for Ca on N (2−, spin 1/2), 1.98 eV for the Ca vacancy (−, spin 1/2), 3.41 eV for N on Ca (−, spin 1) and 4.17 eV for Ca on N (−, spin 1). Where a defect costs more at a greater charge, by these energies it never takes that charge with the Fermi level in the gap. For a lower form of the N vacancy (3−) and Ca on N (3−) there is only a rough estimate from PBEsol, by which each would pin the Fermi level later. Interstitial N (3−) has 1 C at 1.36 Å.", "HSE06 often falls short in a gap this wide. DD-RSH-CAM, a hybrid whose exact exchange follows the crystal's screening in r²SCAN, puts the band edges 3.4 eV apart, by our DFT code and without spin–orbit coupling. With its edges in place of HSE06's, the same defects would give a p-type limit of 0.96 eV and an n-type limit of 0.24 eV. In our tests on four oxides and nitrides, published n-type limits lay within about 0.2 eV of DD-RSH-CAM's, and three p-type ones between the two hybrids'.", "A hole or an electron in a wide orbital that is made of a band's own states is taken to move with that band's edge from r²SCAN to HSE06. The formation energies above include that change, which is 0.97 eV for Ca on N (5+).", "A self-trapped electron in the perfect crystal, which isn't counted here, costs nothing with the Fermi level 0.39 eV below the conduction-band bottom, so by this method it pins the Fermi level there first."]}, "run_times": {"this_property": ["Our DFT code, r²SCAN single point (36 atoms, 20 k-points): 26 s on 4 vCPUs (Intel Xeon Platinum 8259CL).", "Our DFT code, HSE06 single point with band energies (36 atoms, 24 k-points, bands at 1 k-point): 2.7 min on 32 vCPUs (Intel Xeon).", "Our DFT code, r²SCAN single point with band energies (36 atoms, 48 k-points, bands at 4 k-points): 22 s on 4 vCPUs (AMD EPYC 9R45).", "Our DFT code, r²SCAN DFPT Γ-point phonons, permittivity and Born charges with their ground state (36 atoms, 28 k-points, further k-points of its own for the field's response): 89 s on 16 vCPUs (AMD EPYC).", "pydefect, finite-size charge corrections, 162 runs: 2 to 4 s each on 4 vCPUs (AMD EPYC), summing to 6.4 min.", "Our DFT code, r²SCAN DFPT permittivity and Born charges with their ground state (36 atoms, 28 k-points, further k-points of its own for the field's response): 58 s on 16 vCPUs (AMD EPYC).", "Our DFT code, RPA@r²SCAN dielectric matrix at one q-point with its ground state (36 atoms, 3 k-points, 2,343 empty bands, 100 eV screening cutoff): 4.8 min on 16 vCPUs (Intel Xeon).", "Our DFT code, DD-RSH-CAM single point (36 atoms, 24 k-points): 2.9 min on 32 vCPUs (AMD EPYC).", "Our DFT code, DD-RSH-CAM's screened stand-in single point with band energies (36 atoms, 24 k-points, bands at 1 k-point): 4.5 min on 32 vCPUs (Intel Xeon).", "Its runs, timed or not, include those on the perfect crystal, and any on an element, but not those behind its hull of competing phases."]}}